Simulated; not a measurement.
{"formula": "Zr4CoNiP2", "space_group": "Pm", "property": "plasma frequency and Fermi velocity", "method": {"name": "r²SCAN", "program": "The DFT code and BoltzTraP2 26.3.1", "known_error": "In our tests on 28 metals, its plasma frequencies missed the measured ones by 13% in the median and were mostly too high, most of all in the magnets Fe and FeSn, at 1.7 and 2.6 times the measured."}, "notes": ["BoltzTraP2 interpolated the bands from 4800 irreducible k-points. The sums over the Fermi surface are at 300 K, without spin–orbit coupling. The plasma frequency is Drude's, unscreened. All electrons are taken to have one mean free path λ, which isn't calculated. Correlations that make electrons heavier are left out.", "These are the figures of the magnetic order that is given, and can change much with that order.", "The remaining notes are on the crystal's structure and ground state.", "r²SCAN puts the magnetic metals Cr, Fe and Co too low in energy beside many of their compounds, so one that has been made can seem unstable, most of all where that element is among its competing phases.", "A non-collinear magnetic order, of which none was calculated, may be lower.", "r²SCAN can give a metal moments that are too large, or that the real one lacks, and can choose the wrong order."], "values": {"plasma_frequency_eV": 2.16, "rms_fermi_velocity_1e5_m_per_s": 2.23, "resistivity_times_mean_free_path_1e-16_ohm_m2": 25.4, "lowest_plasma_frequency_eV": 1.73, "highest_plasma_frequency_eV": 2.57, "resistivity_times_mean_free_path_along_best_axis_1e-16_ohm_m2": 19.8, "resistivity_times_mean_free_path_along_worst_axis_1e-16_ohm_m2": 36.4}, "structure": {"cell": {"a": 5.244, "b": 3.632, "c": 7.463, "beta": 109.93}, "sites": [["Zr", "1a", 0, 0, 0], ["Zr", "1a", 0.4911, 0, 0.4953], ["Zr", "1b", 0.0704, 0.5, 0.6491], ["Zr", "1b", 0.5568, 0.5, 0.1346], ["Co", "1a", 0.4217, 0, 0.8649], ["Ni", "1b", 0.1333, 0.5, 0.2817], ["P", "1a", 0.9232, 0, 0.3591], ["P", "1b", 0.6379, 0.5, 0.7814]], "relaxed_in": "r²SCAN", "starting_structure": "a calculated one from the Open Quantum Materials Database"}, "ground_state": {"method": "r²SCAN", "program": "dft", "energy_above_hull_meV_per_atom": 3, "magnetic_order": "antiferromagnetic"}, "notes_on_the_results": {"notes": ["The plasma frequency is 2.57 eV at 10° from a, 2.11 along b and 1.73 at 10° from the normal to the ab plane, with a root mean square of 2.16. On their own k-mesh, these sums have 0.60 states per eV and atom at the Fermi level.", "The resistivity times λ is 19.8 × 10⁻¹⁶ Ω m² at 7° from a, 25.1 along b and 36.4 at 7° from the normal to the ab plane, with a harmonic mean of 25.4."]}, "run_times": {"this_property": ["r²SCAN single point with band energies, 22 runs (16 atoms, 384 k-points, spin-polarised): from 86 s (bands at 93 k-points) to 3.2 min (bands at 320 k-points) on 16 vCPUs (AMD EPYC), summing to 56 min.", "BoltzTraP2, band interpolation and Boltzmann transport, 4 runs (16 atoms, 18 bands): from 5 s (93 irreducible k-points) to 16 s (1,738 irreducible k-points) on 4 vCPUs (Intel Xeon), summing to 31 s.", "BoltzTraP2, band interpolation and Boltzmann transport (16 atoms, 18 bands, 4,800 irreducible k-points): 57 s on 32 vCPUs (Intel Xeon).", "Together these used 16 vCPU-hours."]}}